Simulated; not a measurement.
{"material": "amorphous HfO₂", "defect": "Cu in place of Hf", "method": "These results are calculated by density functional theory, in the hybrid HSE06 unless a key names another functional. The film is modelled by 6 periodic cells, with no surface, which were chosen from 12 for a low energy and a wide gap. First the learned potential PET-MAD-S 1.6 quenched them from the melt at about 70 K/ps, with springs to keep hot anions from pairing. r²SCAN then aged each by keeping whichever of over 100 local disturbances lowered it, and r²SCAN+rVV10 relaxed it to zero stress. Plain r²SCAN then relaxed its atoms once more. Each site is a random Hf atom of a cell. The film only relaxes about the defect, and isn't melted or annealed with it, so an impurity that was there during growth may be bonded otherwise. Our plane-wave PAW DFT code relaxed each charge at fixed volume and spin, first in r²SCAN (500 eV) from distorted starts and from the neighbouring charges' structures, and then in HSE06 (450 eV) from the best of those, at Γ. Spin–orbit coupling and zero-point motion are left out. Charged cells have Kumagai and Oba's correction, and vertical levels that of Gake et al., both in our own code, with the film's dielectric constants from perturbation theory in r²SCAN, at Γ in one to three of its cells.", "known_error": "In our tests, mostly on vacancies, H and main-group guests in oxides and nitrides, a site's thermodynamic level in HSE06 moved by 0.05 eV in VASP at the same structures (root mean square), by 0.2 in a cell four times as large, and by 0.2 with 60% more starts, which moved a mean of six sites by 0.1. Most hardly moved, and a few by 1 eV or more. Those starts moved HSE06's vertical levels by 0.4 eV, and formation energies in both HSE06 and r²SCAN by 0.2, apart from two sites in Si₃N₄. Where we compared them, HSE06's gaps of such cells lay from about 1.5 eV under measured ones (SiO₂ and AlN) to about 1 over (Nb₂O₅), so whether a level near an edge is in a real film's gap isn't settled.", "check_against_measurements": "In HSE06, eleven vertical levels in amorphous oxides were 0.9 eV from measured absorption, photoemission and detrapping energies (root mean square), which misses our bar of 0.6, though an absorption also has the attraction that these leave out. The error in a change was 1.2 eV, against 2.1 for predicting none. HSE06's thermodynamic levels in two silicate glasses failed against redox potentials in melts: under 80% of pairs were in order, and changes were worse than predicting none. A melt compensates each charge and these cells don't, and the errors follow the defect's charge, by about 1 eV for each unit.", "definitions": "A level is the Fermi level at which two relaxed charges are equal in energy, whatever barrier lies between them. A vertical level keeps the atoms of its first charge, and has no attraction between electron and hole. Each method's edges are its own highest filled and lowest empty levels of the same cell with nothing added. They can be tail states, and they and the film's own traps can lie on the miscoordinated atoms that a fast quench leaves. U is the level at which a charge gains an electron less that at which it loses one. It is given only at sites where every carrier is on or beside the defect, and the spin on the Cu changes in both steps with no bond between anions made or broken, so its mean needn't be the difference of the mean levels. A carrier counts as spread if under about half of it lies in a sphere of 15 atoms' volume. So small a cell can't hold a shallow, hydrogen-like state. A state with no unpaired electron is spin-restricted. Each method has its own state of each charge, which is the lowest that it found, except that one with a spread carrier has to be 0.7 eV lower to count, and one with a carrier trapped elsewhere 0.5 eV. Charges that weren't tried can be lower, as the film itself can trap further carriers. A bond is any contact within 0.45 Å of the covalent radii's sum that no third atom bridges at over 80°. Formation energies have the Fermi level at the method's own valence edge, and exchange atoms with fcc Cu and hcp Hf. They leave out what the glass itself gained, where undoing the defect shows a gain. If the Cu held all the change, its formal valence would be the charge plus 4. An atom's spin or share is that in its Voronoi cell.", "charges_tried": ["0", "−1", "−2", "−3"], "site": "1 of 6", "place_angstrom": [1.39, 3.92, 6.67], "bonds_of_the_Hf_that_was_there_in_r2scan": "O at 2.03, O at 2.08, O at 2.09, O at 2.11, O at 2.11, O at 2.16 Å", "the_host_cells_atoms_by_number_of_bonds_in_r2scan": {"Hf": {"6": 14, "7": 14, "8": 8}, "O": {"2": 1, "3": 41, "4": 29, "5": 1}}, "structure_before_relaxing_made_from_the_r2scan_host": {"lattice_angstrom": [[10.566, 0.143, -0.157], [0.142, 10.863, -0.103], [-0.16, -0.101, 11.085]], "positions_angstrom": {"Hf1": [2.83, 9.88, 4.2], "Hf2": [1.1, 7.46, 5.82], "Hf3": [3.85, 0.9, 6.82], "Hf4": [7.63, 8.93, 0.02], "Hf5": [0.51, 0.97, 2.54], "Hf6": [5.43, 5.91, 0.82], "Hf7": [6.88, 2.79, 9.57], "Hf8": [0.2, 3.37, 9.79], "Hf9": [7.76, 5.95, 9.0], "Hf10": [4.7, 8.28, 9.58], "Hf11": [6.27, 1.46, 5.02], "Hf12": [2.4, 4.17, 1.29], "Hf13": [4.3, 10.54, 1.34], "Hf14": [9.91, 8.02, 3.05], "Hf15": [9.15, 10.54, 5.29], "Hf16": [3.37, 2.3, 9.87], "Hf17": [4.66, 7.24, 6.59], "Hf18": [7.89, 0.35, 2.36], "Hf19": [9.37, 0.56, 10.02], "Hf20": [6.86, 10.21, 8.13], "Hf21": [10.09, 8.23, 8.78], "Hf22": [8.76, 3.55, 6.16], "Hf23": [6.33, 8.5, 3.11], "Hf24": [0.06, 4.59, 3.46], "Hf25": [2.98, 2.38, 4.25], "Hf26": [1.3, 10.69, 7.79], "Hf27": [5.25, 2.62, 1.64], "Hf28": [8.43, 3.65, 1.19], "Hf29": [0.07, 6.25, 0.44], "Hf30": [7.87, 7.48, 5.91], "Hf31": [2.57, 5.91, 9.0], "Hf32": [5.49, 4.24, 6.86], "Hf33": [1.37, 9.25, 11.39], "Hf34": [6.95, 5.21, 3.91], "Hf35": [3.57, 5.76, 3.68], "O36": [3.37, 9.23, 10.92], "O37": [9.57, 8.49, 5.09], "O38": [4.22, 0.54, 4.81], "O39": [8.63, 4.25, 3.15], "O40": [2.27, 2.12, 6.36], "O41": [9.65, 5.28, 9.69], "O42": [1.65, 5.54, 2.61], "O43": [7.63, 1.1, 8.89], "O44": [7.4, 4.0, 7.93], "O45": [3.64, 5.94, 1.58], "O46": [0.39, 12.24, 8.94], "O47": [6.81, 3.52, 5.24], "O48": [5.11, 5.43, 5.17], "O49": [10.19, 3.73, 7.6], "O50": [8.99, 2.66, 10.37], "O51": [10.46, 3.65, 5.08], "O52": [4.62, 2.68, 5.79], "O53": [3.1, 7.26, 5.18], "O54": [4.35, 1.15, 11.2], "O55": [5.33, 8.9, 7.7], "O56": [0.48, 11.11, 0.58], "O57": [2.15, -0.59, 2.12], "O58": [1.9, 2.61, -0.04], "O59": [2.14, 3.74, 8.69], "O60": [1.23, 8.68, 4.12], "O61": [7.28, 10.46, 4.15], "O62": [7.04, 4.73, 10.56], "O63": [3.84, 1.41, 2.5], "O64": [6.16, 7.8, 1.01], "O65": [2.97, 0.69, 8.67], "O66": [1.38, 2.88, 2.81], "O67": [6.01, 9.84, 10.01], "O68": [10.43, 4.32, 0.96], "O69": [8.49, 10.78, 0.35], "O70": [8.93, 7.05, 7.67], "O71": [0.64, 8.7, 7.35], "O72": [0.51, 8.13, 1.46], "O73": [8.61, 9.6, 9.19], "O74": [5.5, 6.5, 3.01], "O75": [8.98, 7.48, 10.52], "O76": [10.68, 6.4, 4.44], "O77": [6.57, 1.85, 3.04], "O78": [4.28, 3.85, 0.23], "O79": [2.4, 4.37, 4.91], "O80": [1.57, 5.08, 10.73], "O81": [3.95, 5.31, 7.51], "O82": [3.97, 3.81, 2.96], "O83": [7.83, 7.12, 3.82], "O84": [8.25, 5.44, 5.61], "O85": [5.99, 8.08, 5.23], "O86": [9.84, 10.76, 3.3], "O87": [0.06, 11.17, 6.43], "O88": [6.11, -0.6, 1.78], "O89": [9.62, 6.34, 2.04], "O90": [6.39, 6.3, 7.3], "O91": [4.21, 6.37, 10.19], "O92": [3.28, 7.69, 8.19], "O93": [6.61, 7.43, 9.67], "O94": [6.91, 2.36, 0.45], "O95": [5.85, 0.65, 6.95], "O96": [9.22, 1.97, 2.02], "O97": [1.09, 7.4, 10.07], "O98": [8.2, 1.56, 5.74], "O99": [6.47, 4.42, 1.95], "O100": [8.0, 9.49, 6.66], "O101": [0.52, 9.84, 9.56], "O102": [8.29, 8.94, 2.13], "O103": [1.32, 5.94, 7.26], "O104": [1.69, 0.76, 4.18], "O105": [2.78, 10.13, 6.31], "O106": [4.37, 9.18, 3.05], "O107": [5.03, 2.86, 8.65], "Cu108": [1.39, 3.92, 6.67]}}, "gap_in_hse06_ev": 5.63, "gap_in_r2scan_ev": 4.49, "levels": [{"charges": "0/−1", "above_valence_edge_in_hse06_ev": 1.86, "below_conduction_edge_in_hse06_ev": 3.78, "above_valence_edge_in_r2scan_ev": 0.41}, {"charges": "−1/−2", "above_valence_edge_in_hse06_ev": 1.47, "below_conduction_edge_in_hse06_ev": 4.17, "above_valence_edge_in_r2scan_ev": 1.21}, {"charges": "−2/−3", "above_valence_edge_in_hse06_ev": 4.01, "below_conduction_edge_in_hse06_ev": 1.63, "above_valence_edge_in_r2scan_ev": 3.11}, {"charges": "0/−2", "above_valence_edge_in_hse06_ev": 1.66, "below_conduction_edge_in_hse06_ev": 3.97, "above_valence_edge_in_r2scan_ev": 0.81}], "vertical_levels": [{"from_charge": "0", "to_charge": "−1", "above_valence_edge_in_hse06_ev": 4.51, "below_conduction_edge_in_hse06_ev": 1.13}, {"from_charge": "−1", "to_charge": "−2", "above_valence_edge_in_hse06_ev": 2.72, "below_conduction_edge_in_hse06_ev": 2.91}, {"from_charge": "−2", "to_charge": "−1", "above_valence_edge_in_hse06_ev": 0.37, "below_conduction_edge_in_hse06_ev": 5.26}, {"from_charge": "−2", "to_charge": "−3", "above_valence_edge_in_hse06_ev": 5.26, "below_conduction_edge_in_hse06_ev": 0.38}, {"from_charge": "−3", "to_charge": "−2", "above_valence_edge_in_hse06_ev": 2.0, "below_conduction_edge_in_hse06_ev": 3.63}], "u_by_charge_in_hse06_ev": {"−2": 2.54}, "states_in_hse06": [{"charge": "0", "unpaired_electrons": 1, "carriers": "on or beside the defect", "lowest_of_the_charges_tried_at_fermi_levels": "below 1.66 eV", "formation_energy_in_r2scan_ev": 11.71, "bonds_of_the_added_Cu": "O at 1.88, O at 1.97, O at 1.97, O at 2.09 Å", "new_bonds_between_anions": ["O41–O49 at 1.44 Å"], "atoms_with_most_spin": [{"atom": "Cu108", "spin": 0.74}], "other_minima": [{"uncorrected_energy_over_this_in_hse06_ev": 0.99, "unpaired_electrons": 1}, {"uncorrected_energy_over_this_in_hse06_ev": 1.04, "unpaired_electrons": 1, "carriers": "some trapped elsewhere in the film"}, {"uncorrected_energy_over_this_in_hse06_ev": 1.09, "unpaired_electrons": 3}, {"uncorrected_energy_over_this_in_hse06_ev": 1.13, "unpaired_electrons": 3, "carriers": "some trapped elsewhere in the film"}], "unpaired_electrons_tried_in_either_method": [1, 3], "starts": {"HSE06": 7, "r²SCAN": 28}, "largest_force_ev_per_angstrom": 0.031, "relaxed_positions_of_atoms_that_moved_over_0.15_angstrom": {"Hf4": [7.74, 8.8, -0.03], "Hf8": [0.26, 3.25, 9.99], "Hf21": [10.32, 8.04, 8.69], "Hf24": [0.16, 4.6, 3.74], "Hf29": [0.25, 6.31, 0.67], "O41": [9.72, 4.93, 8.9], "O42": [1.49, 5.53, 2.46], "O49": [9.99, 3.99, 7.84], "O51": [10.48, 3.62, 5.33], "O62": [7.23, 4.63, 10.48], "O68": [10.23, 4.42, 0.57], "O71": [0.49, 8.92, 7.24], "O73": [8.67, 9.42, 9.23], "O75": [9.11, 7.07, 10.38], "O79": [2.29, 4.42, 4.71], "O87": [0.03, 11.37, 6.43], "O97": [1.19, 7.43, 10.27], "O103": [1.02, 6.46, 7.73], "Cu108": [1.2, 3.46, 6.97]}}, {"charge": "−1", "unpaired_electrons": 0, "carriers": "on or beside the defect", "formation_energy_in_r2scan_ev": 12.12, "correction_included_in_hse06_ev": 0.27, "bonds_of_the_added_Cu": "O at 1.80, O at 1.80, O at 1.88, O at 1.88 Å", "other_minima": [{"uncorrected_energy_over_this_in_hse06_ev": 0.24, "unpaired_electrons": 2}, {"uncorrected_energy_over_this_in_hse06_ev": 0.33, "unpaired_electrons": 2}], "unpaired_electrons_tried_in_either_method": [0, 2], "starts": {"HSE06": 3, "r²SCAN": 27}, "largest_force_ev_per_angstrom": 0.01, "relaxed_positions_of_atoms_that_moved_over_0.15_angstrom": {"Hf21": [10.29, 8.07, 8.71], "Hf24": [0.23, 4.56, 3.66], "O39": [8.77, 4.2, 3.27], "O42": [1.55, 5.56, 2.47], "O49": [10.07, 3.85, 7.67], "O51": [10.55, 3.49, 5.26], "O59": [1.94, 3.63, 8.58], "O68": [10.45, 4.29, 0.8], "O70": [8.81, 7.14, 7.7], "O71": [0.47, 8.92, 7.23], "O75": [9.17, 7.63, 10.58], "O79": [2.29, 4.42, 4.66], "O87": [0.06, 11.36, 6.41], "O97": [1.22, 7.41, 10.22], "O103": [1.0, 6.47, 7.69], "Cu108": [1.02, 3.26, 6.98]}}, {"charge": "−2", "unpaired_electrons": 1, "carriers": "on or beside the defect", "lowest_of_the_charges_tried_at_fermi_levels": "above 1.66 eV and below 4.01 eV", "formation_energy_in_r2scan_ev": 13.33, "correction_included_in_hse06_ev": 0.71, "bonds_of_the_added_Cu": "O at 1.88, O at 1.93, O at 2.02, O at 2.03 Å", "atoms_with_most_spin": [{"atom": "Cu108", "spin": 0.73}], "unpaired_electrons_tried_in_either_method": [1], "starts": {"HSE06": 1, "r²SCAN": 17}, "largest_force_ev_per_angstrom": 0.031, "relaxed_positions_of_atoms_that_moved_over_0.15_angstrom": {"Hf21": [10.3, 8.06, 8.72], "Hf24": [0.15, 4.58, 3.62], "O41": [9.65, 5.46, 9.7], "O49": [9.98, 3.78, 7.73], "O71": [0.47, 8.91, 7.24], "O72": [0.62, 8.13, 1.59], "O75": [9.23, 7.72, 10.62], "O79": [2.31, 4.41, 4.7], "O87": [0.06, 11.35, 6.41], "O97": [1.24, 7.42, 10.22], "O103": [1.02, 6.46, 7.7], "Cu108": [1.07, 3.31, 6.95]}}, {"charge": "−3", "unpaired_electrons": 0, "carriers": "on or beside the defect", "lowest_of_the_charges_tried_at_fermi_levels": "above 4.01 eV", "formation_energy_in_r2scan_ev": 16.44, "correction_included_in_hse06_ev": 1.41, "bonds_of_the_added_Cu": "O at 1.91, O at 1.94 Å", "other_minima": [{"uncorrected_energy_over_this_in_hse06_ev": 0.09, "unpaired_electrons": 0}], "unpaired_electrons_tried_in_either_method": [0, 2], "starts": {"HSE06": 2, "r²SCAN": 14}, "largest_force_ev_per_angstrom": 0.011, "relaxed_positions_of_atoms_that_moved_over_0.15_angstrom": {"Hf1": [2.9, 9.82, 4.03], "Hf3": [3.99, 0.0, 6.91], "Hf8": [0.16, 3.49, 9.67], "Hf17": [4.55, 7.33, 6.48], "Hf21": [10.38, 8.19, 8.63], "Hf25": [2.96, 2.26, 4.39], "Hf26": [1.22, 11.05, 7.67], "Hf35": [3.54, 5.58, 3.69], "O38": [4.28, 0.34, 4.91], "O40": [2.38, 1.18, 6.53], "O44": [7.21, 4.12, 7.94], "O49": [9.91, 3.76, 7.7], "O51": [10.28, 3.41, 4.86], "O53": [2.96, 6.87, 5.2], "O55": [5.23, 9.18, 7.71], "O63": [3.95, 1.28, 2.62], "O65": [3.08, 0.47, 8.78], "O71": [0.62, 9.06, 7.19], "O73": [8.74, 9.67, 9.09], "O75": [9.19, 7.69, 10.53], "O79": [2.32, 4.13, 4.88], "O87": [-0.11, 11.44, 6.36], "O90": [6.36, 6.52, 7.23], "O97": [1.23, 7.45, 10.17], "O98": [8.06, 1.52, 5.77], "O103": [1.05, 6.55, 7.69], "O105": [3.18, 9.22, 6.0], "O106": [4.37, 9.06, 2.9], "Cu108": [2.01, 3.86, 6.74]}}]}